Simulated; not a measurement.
{"series": "Adatoms on Cu(100) with Zn in a quarter of its top layer", "what_changes": "the adatom", "about": "These values are gathered from the members' own records, and the series may have further members that aren't given here. A pair of members is compared in the methods that have both. The methods disagree on it if two put it in opposite orders, each by more than any stated margin, and it's otherwise too close to tell if one is within that margin. Signs are counted likewise. A percentage is null where the mean size is within the margin. Agreement between methods doesn't show that they're right.", "quantities": [{"quantity": "barrier for hopping, in the easiest direction, in eV", "methods_and_checks": ["Plane-wave PAW in the DFT code. Sites and paths were searched on a learned potential that was corrected to each member's first method, and were converged in every semilocal one, while any hybrid's values are single points. A barrier for hopping is the highest saddle on the lowest route that was found from the adatom's lowest site to a copy of it, less that site's energy. On flat faces, mostly of metals, r²SCAN+rVV10's barriers have a median error of 26% against 87 measurements, which misses our mark of 20%. No strained, capped, alloyed or partly covered metal was among them."], "members": [{"member": "Co", "r²SCAN+rVV10": 0.662, "PBEsol": 0.823, "RPBE": 0.61}, {"member": "Cu", "r²SCAN+rVV10": 0.605, "PBEsol": 0.615, "RPBE": 0.483}, {"member": "Mo", "r²SCAN+rVV10": 0.476, "PBEsol": 0.645, "RPBE": 0.495}, {"member": "Ru", "r²SCAN+rVV10": 0.879, "PBEsol": 1.013, "RPBE": 0.867}, {"member": "W", "note": "Its own record lists a doubt, and the adatom is only metastable on the surface. A rearranged structure has an adsorption energy of -4.93 eV in r²SCAN+rVV10.", "r²SCAN+rVV10": 0.741, "PBEsol": 0.954, "RPBE": 0.738}], "agreement": {"margin": 0.02, "all methods": {"on_each_member's_sign": {"agree": 5, "disagree": 0}, "on_each_pair's_order": {"agree": 9, "disagree": 1}}, "PBEsol against r²SCAN+rVV10": {"on_each_member's_sign": {"agree": 5, "disagree": 0}, "on_each_pair's_order": {"agree": 9, "disagree": 1}, "mean_difference": 0.137, "mean_absolute_difference_as_percent_of_the_mean_size": 20.4, "mean_absolute_difference_in_changes_between_members_as_percent_of_their_mean_size": 46.8}, "RPBE against r²SCAN+rVV10": {"on_each_member's_sign": {"agree": 5, "disagree": 0}, "on_each_pair's_order": {"agree": 9, "disagree": 0, "too_close_to_tell": 1}, "mean_difference": -0.034, "mean_absolute_difference_as_percent_of_the_mean_size": 6.2, "mean_absolute_difference_in_changes_between_members_as_percent_of_their_mean_size": 35.1}}}, {"quantity": "barrier for exchange with a surface atom, in eV", "methods_and_checks": ["Plane-wave PAW in the DFT code. Sites and paths were searched on a learned potential that was corrected to each member's first method, and were converged in every semilocal one, while any hybrid's values are single points. In an exchange the adatom takes a surface atom's place, and that atom becomes the adatom. On flat faces, mostly of metals, r²SCAN+rVV10's barriers have a median error of 26% against 87 measurements, which misses our mark of 20%. No strained, capped, alloyed or partly covered metal was among them."], "members": [{"member": "Co", "r²SCAN+rVV10": 0.789, "PBEsol": 0.691, "RPBE": 0.606}, {"member": "Cu", "r²SCAN+rVV10": 0.734, "PBEsol": 0.734, "RPBE": 0.59}, {"member": "Mo", "r²SCAN+rVV10": 0.742, "PBEsol": 0.578, "RPBE": 0.528}, {"member": "Ru", "r²SCAN+rVV10": 0.748, "PBEsol": 0.598, "RPBE": 0.564}, {"member": "W", "note": "Its own record lists a doubt, and the adatom is only metastable on the surface. A rearranged structure has an adsorption energy of -4.93 eV in r²SCAN+rVV10.", "r²SCAN+rVV10": 0.545, "PBEsol": 0.404, "RPBE": 0.375}], "agreement": {"margin": 0.02, "all methods": {"on_each_member's_sign": {"agree": 5, "disagree": 0}, "on_each_pair's_order": {"agree": 6, "disagree": 1, "too_close_to_tell": 3}}, "PBEsol against r²SCAN+rVV10": {"on_each_member's_sign": {"agree": 5, "disagree": 0}, "on_each_pair's_order": {"agree": 6, "disagree": 1, "too_close_to_tell": 3}, "mean_difference": -0.111, "mean_absolute_difference_as_percent_of_the_mean_size": 15.5, "mean_absolute_difference_in_changes_between_members_as_percent_of_their_mean_size": 75.7}, "RPBE against r²SCAN+rVV10": {"on_each_member's_sign": {"agree": 5, "disagree": 0}, "on_each_pair's_order": {"agree": 6, "disagree": 0, "too_close_to_tell": 4}, "mean_difference": -0.179, "mean_absolute_difference_as_percent_of_the_mean_size": 25.2, "mean_absolute_difference_in_changes_between_members_as_percent_of_their_mean_size": 30.7}}}, {"quantity": "adsorption energy, in eV", "methods_and_checks": ["Plane-wave PAW in the DFT code. Sites and paths were searched on a learned potential that was corrected to each member's first method, and were converged in every semilocal one, while any hybrid's values are single points. An adsorption energy is from the clean slab and the free atom, and is negative where the atom binds. Against 26 measured adsorption energies of metal atoms, nearly all on metals, r²SCAN+rVV10's median error is 26% (0.53 eV; always guessing the measured median gives 15%), and it binds too strongly in 21. That misses our mark of 10%."], "members": [{"member": "Co", "r²SCAN+rVV10": -3.38, "PBEsol": -3.691, "RPBE": -2.613}, {"member": "Cu", "r²SCAN+rVV10": -3.342, "PBEsol": -3.298, "RPBE": -2.442}, {"member": "Mo", "r²SCAN+rVV10": -2.565, "PBEsol": -3.017, "RPBE": -2.092}, {"member": "Ru", "r²SCAN+rVV10": -3.9, "PBEsol": -4.555, "RPBE": -3.257}, {"member": "W", "note": "Its own record lists a doubt, and the adatom is only metastable on the surface. A rearranged structure has an adsorption energy of -4.93 eV in r²SCAN+rVV10.", "r²SCAN+rVV10": -3.39, "PBEsol": -3.992, "RPBE": -2.895}], "agreement": {"margin": 0.02, "all methods": {"on_each_member's_sign": {"agree": 5, "disagree": 0}, "on_each_pair's_order": {"agree": 9, "disagree": 0, "too_close_to_tell": 1}}, "PBEsol against r²SCAN+rVV10": {"on_each_member's_sign": {"agree": 5, "disagree": 0}, "on_each_pair's_order": {"agree": 9, "disagree": 0, "too_close_to_tell": 1}, "mean_difference": -0.395, "mean_absolute_difference_as_percent_of_the_mean_size": 12.5, "mean_absolute_difference_in_changes_between_members_as_percent_of_their_mean_size": 62.1}, "RPBE against r²SCAN+rVV10": {"on_each_member's_sign": {"agree": 5, "disagree": 0}, "on_each_pair's_order": {"agree": 9, "disagree": 0, "too_close_to_tell": 1}, "mean_difference": 0.656, "mean_absolute_difference_as_percent_of_the_mean_size": 19.8, "mean_absolute_difference_in_changes_between_members_as_percent_of_their_mean_size": 41.4}}}]}